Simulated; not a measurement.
{"formula": "Mn3TeO8", "space_group": "C2/m", "property": "band gap", "method": {"name": "HSE06, without phonons or spin–orbit coupling, but for the values that name the coupling", "program": "dft", "known_error": "In our tests on 44 magnetic insulators of 3d metals, HSE06 missed the measured gap, mostly an edge of absorption, by 0.7 eV on average, and was usually too wide."}, "notes": ["Whether the gap is direct is judged in the zone of the magnetic cell, which is twice as large as the crystal's primitive cell and folds its bands.", "That is with the moments along c, and is only an estimate, since a magnet's band edges may be other states in the two methods.", "The remaining notes are on the crystal's structure and ground state.", "r²SCAN+U+rVV10 can choose the wrong magnetic order, or give one to a crystal that really has none."], "caution": "The crystal's structure or ground state is in some doubt; see the notes after the results.", "structure": {"cell": {"a": 9.353, "b": 5.828, "c": 4.683, "beta": 95.03}, "sites": [["Mn", "2a", 0, 0, 0], ["Mn", "4f", 0.25, 0.25, 0.5], ["Te", "2b", 0, 0.5, 0], ["O", "4i", 0.1522, 0, 0.3024], ["O", "4i", 0.3485, 0, 0.6943], ["O", "8j", 0.0906, 0.2498, 0.8194]], "relaxed_in": "r²SCAN+U+rVV10 (U = 1.7 eV on Mn)", "starting_structure": "a calculated one from the Materials Project"}, "values": {"band_gap_eV": 2.17, "gap_type": "indirect", "least_direct_gap_eV": 2.31, "band_gap_with_spin_orbit_eV": 2.17, "sizes_of_the_largest_moments_within_atomic_spheres_μB": {"Mn": 3.32}}, "ground_state": {"method": "r²SCAN+U+rVV10", "program": "dft", "energy_above_hull_meV_per_atom": 1, "band_gap_eV": 0.98, "band_gap_with_spin_orbit_eV": 0.98, "magnetic_order": "antiferromagnetic", "kind_of_order_is_decided_in_this_method": false}, "notes_on_the_results": {"notes": ["Spin–orbit coupling doesn't change the gap in r²SCAN+U+rVV10 on this structure, and so is taken not to change HSE06's.", "The remaining notes are on the crystal's structure and ground state.", "The crystal's relaxation moved far from the starting structure.", "The crystal's strongest bonds, judged by their lengths, formed layers before its relaxation, and now form a three-dimensional network.", "The magnetic order is undecided, since the lowest states are too close to rank with confidence.", "The gap depends on the order: in r²SCAN+U+rVV10 and on the same k-points, another state, with a net moment of 3.0 μB per formula unit, has a gap that is 0.10 eV narrower.", "In its magnetic order, a distortion strains the crystal by up to 0.3%, which is averaged out in the structure that is given."]}, "run_times": {"this_property": ["HSE06 single point with band energies (24 atoms, 36 k-points, bands at 7 k-points, spin-polarised): 88 s on 16 vCPUs (Intel Xeon)."]}}